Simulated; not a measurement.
{"formula": "HfPd12Au6", "space_group": "R-3", "property": "electric field gradients and quadrupole couplings", "method": {"name": "r²SCAN", "program": "our DFT code", "known_error": "These runs use's own PAW data, which differ from the ground state's."}, "notes": ["The gradients are for atoms at rest. Vzz is the tensor's principal value of largest size. A coupling is the size of eQVzz/h, for the isotope's tabulated quadrupole moment Q (Stone, IAEA, INDC(NDS)-0833, 2021). A site's number counts its element's sites in the structure's order.", "Spin–orbit coupling is left out, which can move the gradients at and beside Hf and Au. In our tests it moved some heavy elements' by next to nothing, and Bi's in Bi₂Se₃ by over half."], "caution": "Some of these results are doubtful; see the notes after them.", "structure": {"cell": {"a": 12.281, "c": 6.944}, "sites": [["Hf", "3a", 0, 0, 0], ["Pd", "18f", 0.0171, 0.138, 0.6699], ["Pd", "18f", 0.0728, 0.5624, 0.6669], ["Au", "18f", 0.0339, 0.2789, 0.3311]], "relaxed_in": "r²SCAN", "starting_structure": "a guess, made by putting other elements into another crystal's structure, and relaxing or resizing it with learned potentials"}, "values": {"sites": {"Hf": {"Vzz_1e21_V_per_m2": -2.71, "asymmetry": 0.0, "isotope": "177Hf", "quadrupole_coupling_size_MHz": 220, "highest_NQR_line_MHz": 47.2}, "Pd1": {"Vzz_1e21_V_per_m2": 4.24, "asymmetry": 0.24, "isotope": "105Pd", "quadrupole_coupling_size_MHz": 67.7, "highest_NQR_line_MHz": 20.1}, "Pd2": {"Vzz_1e21_V_per_m2": 5.66, "asymmetry": 0.24, "isotope": "105Pd", "quadrupole_coupling_size_MHz": 90.3, "highest_NQR_line_MHz": 26.8}, "Au": {"Vzz_1e21_V_per_m2": -1.59, "asymmetry": 0.91, "Vzz_axis": "at 63° to its shortest bond (to Pd)", "isotope": "197Au", "quadrupole_coupling_size_MHz": 21.1, "highest_NQR_line_MHz": 11.9}}}, "ground_state": {"method": "r²SCAN", "program": "our DFT code", "energy_above_hull_meV_per_atom": 0, "magnetic_order": "none"}, "notes_on_the_results": {"notes": ["By Löwdin's projections in our DFT code, Au's d orbitals hold 9.72 electrons, and dxy + dx²−y² − (dxz + dyz)/2 − dz² is +0.01, with z along the axis of Vzz. These counts move charge from anions to cations, so they compare only between sites with like neighbours, and to about 0.03 electron. A positive imbalance makes Vzz more positive, but uneven p orbitals, which aren't counted, often outweigh it.", "The gradient at Pd1 and Pd2 is what is left of large parts that cancel. In our repeats of gradients over 0.3 × 10²¹ V/m² that passed our other checks, our DFT code's and VASP's sizes differed by over a quarter at 3 of 36 sites of Pd.", "The gradient at Au is less sure than the known error says. Those of linear gold(I) were 11 to 38% too small, and those of square-planar gold(III) up to 1.9 mm/s off, most of all where the measured one is near zero.", "At Hf, Pd1 and Pd2, a coarser mesh of k-points may change the gradient by up to a quarter, or by 0.04 × 10²¹ V/m² where it is small.", "Where the asymmetry is near 1, Vzz's sign and axis say little."]}, "run_times": {"this_property": ["Our DFT code, r²SCAN single point with electric field gradients (19 atoms, 9×9×9 k-mesh): 53 s on 16 vCPUs (Intel Xeon).", "Our DFT code, r²SCAN single point with electric field gradients on a coarser k-mesh as a check (19 atoms, 7×7×7 k-mesh): 2.0 min on 4 vCPUs (Intel Xeon).", "Our DFT code, r²SCAN single point (19 atoms, 7×7×7 k-mesh): 46 s on 16 vCPUs (Intel Xeon).", "Together these used 34 vCPU-minutes."]}}